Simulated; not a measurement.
{"formula": "Tl2Mg(SeO4)2·6H2O", "space_group": "P2_1/c", "property": "electric field gradients and quadrupole couplings", "method": {"name": "r²SCAN", "program": "dft", "known_error": "In our tests on 74 crystals, 83 quadrupole couplings of various elements lay typically 10% from the measured ones, and within 25% four times in five, though small ones can be far off."}, "notes": ["The gradients are for atoms at rest. Vzz is the tensor's principal value of largest size. A coupling is the size of eQVzz/h, for the isotope's tabulated quadrupole moment Q (Stone, IAEA, INDC(NDS)-0833, 2021). A site's number counts its element's sites in the structure's order.", "Spin–orbit coupling is left out, which can move the gradients at and beside Tl. In our tests it moved some heavy elements' by next to nothing, and Bi's in Bi₂Se₃ by over half.", "We haven't compared a gradient at Tl with measurement, so the known error doesn't cover it.", "Our tests had no ²H. Where water or a CH₃, NH₃ or NH₄ group turns, a measured coupling is an average, and can be far smaller.", "The remaining notes are on the crystal's structure and ground state.", "The gap in r²SCAN is typically 20 to 30% too narrow, by our tests.", "With spin–orbit coupling a gap in r²SCAN is usually too narrow, so it needn't be nearer the real one than the gap without."], "caution": "Some of these results are doubtful; see the notes after them.", "values": {"sites": {"Tl": {"Vzz_1e21_V_per_m2": -3.93, "asymmetry": 0.77}, "Mg": {"Vzz_1e21_V_per_m2": -0.83, "asymmetry": 0.49, "Vzz_axis": "towards a neighbouring O", "isotope": "25Mg", "quadrupole_coupling_size_MHz": 4.0, "highest_NQR_line_MHz": 1.15}, "H1": {"Vzz_1e21_V_per_m2": 3.33, "asymmetry": 0.11, "isotope": "2H", "quadrupole_coupling_size_MHz": 0.23, "highest_NQR_line_MHz": 0.179}, "H2": {"Vzz_1e21_V_per_m2": 3.22, "asymmetry": 0.12, "isotope": "2H", "quadrupole_coupling_size_MHz": 0.223, "highest_NQR_line_MHz": 0.174}, "H3": {"Vzz_1e21_V_per_m2": 3.51, "asymmetry": 0.11, "isotope": "2H", "quadrupole_coupling_size_MHz": 0.242, "highest_NQR_line_MHz": 0.189}, "H4": {"Vzz_1e21_V_per_m2": 3.37, "asymmetry": 0.12, "isotope": "2H", "quadrupole_coupling_size_MHz": 0.233, "highest_NQR_line_MHz": 0.182}, "H5": {"Vzz_1e21_V_per_m2": 3.43, "asymmetry": 0.13, "isotope": "2H", "quadrupole_coupling_size_MHz": 0.237, "highest_NQR_line_MHz": 0.186}, "H6": {"Vzz_1e21_V_per_m2": 3.33, "asymmetry": 0.13, "isotope": "2H", "quadrupole_coupling_size_MHz": 0.23, "highest_NQR_line_MHz": 0.18}, "Se": {"Vzz_1e21_V_per_m2": -1.7, "asymmetry": 0.5}, "O1": {"Vzz_1e21_V_per_m2": -12.5, "asymmetry": 0.82, "isotope": "17O", "quadrupole_coupling_size_MHz": 7.74, "highest_NQR_line_MHz": 2.11}, "O2": {"Vzz_1e21_V_per_m2": 17.0, "asymmetry": 0.05, "isotope": "17O", "quadrupole_coupling_size_MHz": 10.5, "highest_NQR_line_MHz": 3.15}, "O3": {"Vzz_1e21_V_per_m2": -13.1, "asymmetry": 0.82, "isotope": "17O", "quadrupole_coupling_size_MHz": 8.09, "highest_NQR_line_MHz": 2.2}, "O4": {"Vzz_1e21_V_per_m2": 17.2, "asymmetry": 0.04, "isotope": "17O", "quadrupole_coupling_size_MHz": 10.7, "highest_NQR_line_MHz": 3.19}, "O5": {"Vzz_1e21_V_per_m2": -13.4, "asymmetry": 0.75, "isotope": "17O", "quadrupole_coupling_size_MHz": 8.29, "highest_NQR_line_MHz": 2.29}, "O6": {"Vzz_1e21_V_per_m2": 16.7, "asymmetry": 0.02, "isotope": "17O", "quadrupole_coupling_size_MHz": 10.4, "highest_NQR_line_MHz": 3.11}, "O7": {"Vzz_1e21_V_per_m2": 16.8, "asymmetry": 0.03, "isotope": "17O", "quadrupole_coupling_size_MHz": 10.4, "highest_NQR_line_MHz": 3.11}}}, "structure": {"cell": {"a": 6.299, "b": 12.543, "c": 9.35, "beta": 105.1}, "sites": [["Tl", "4e", 0.3473, 0.1558, 0.6361], ["Mg", "2a", 0, 0, 0], ["H", "4e", 0.0037, 0.1864, 0.8584], ["H", "4e", 0.0674, 0.5973, 0.7622], ["H", "4e", 0.0975, 0.1227, 0.2452], ["H", "4e", 0.3192, 0.0849, 0.2125], ["H", "4e", 0.3387, 0.5569, 0.4011], ["H", "4e", 0.3313, 0.6399, 0.5243], ["Se", "4e", 0.2671, 0.6341, 0.0904], ["O", "4e", 0.0266, 0.1111, 0.838], ["O", "4e", 0.0324, 0.677, 0.1181], ["O", "4e", 0.1656, 0.1039, 0.1658], ["O", "4e", 0.2244, 0.5658, 0.9357], ["O", "4e", 0.2911, 0.5666, 0.4919], ["O", "4e", 0.3948, 0.5554, 0.228], ["O", "4e", 0.43, 0.7364, 0.0856]], "relaxed_in": "r²SCAN", "starting_structure": "a measured one from the Crystallography Open Database"}, "ground_state": {"method": "r²SCAN", "program": "dft", "energy_above_hull_meV_per_atom": 0, "magnetic_order": "none"}, "notes_on_the_results": {"notes": ["Where the asymmetry is near 1, Vzz's sign and axis say little.", "The remaining notes are on the crystal's structure and ground state.", "The ground state's band edges weren't searched for again with spin–orbit coupling, so its gap with that may be too wide."]}, "run_times": {"this_property": ["r²SCAN single point with electric field gradients (62 atoms, 63 k-points): 26 s on 16 vCPUs (AMD EPYC)."]}}